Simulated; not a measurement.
{"material": "amorphous Hf₅₉Sc₁₇Zr₁₅Si₉ oxide", "nominal_atomic_percent": {"Hf": 20.24, "O": 65.69, "Sc": 5.83, "Si": 3.09, "Zr": 5.15}, "how_its_cells_were_made": "The learned potential PET-MAD-S 1.6 cooled 6 melts of about 100 atoms (starting temperature 4100 to 4500 K) at 90 to 98 K/ps, with its pressure corrected to DFT's, to 45% of their starting temperature, and then to 300 K in a few ps. VASP, in r²SCAN+rVV10 without spin, then relaxed each glass's atoms and volume at 0 K. Springs kept the hot anions from pairing. So fast a quench leaves more disorder than a real glass has, and the composition may really crystallise or unmix.", "cell": "Number 4 of 6. One cell's values scatter about the glass's.", "atoms_in_the_cell": {"Hf": 20, "O": 65, "Sc": 6, "Si": 3, "Zr": 5}, "structure": {"method": "A learned potential's quench, last relaxed in r²SCAN+rVV10 by our DFT code.", "cubic_cell_side_angstrom": 10.782, "positions_angstrom": {"Hf": [[6.32, 7.35, 6.83], [6.36, 0.03, 6.85], [0.39, 3.27, 8.39], [10.35, 3.93, 1.39], [0.9, 9.52, 9.24], [1.34, 5.92, 10.21], [8.96, 5.52, 4.57], [4.87, 9.5, 4.14], [9.72, 9.17, 6.28], [3.55, 4.84, 7.46], [3.12, 7.14, 2.52], [8.21, 9.06, 9.15], [2.62, 8.2, 6.53], [5.44, 5.55, 4.31], [8.62, 2.42, 6.76], [4.35, 9.35, 9.19], [3.01, 3.9, 1.9], [2.8, 1.11, 7.53], [8.96, 0.42, 0.81], [5.72, 5.76, 10.32]], "O": [[5.18, 10.18, 0.06], [8.35, 0.41, 6.59], [8.2, 8.19, 7.15], [1.11, 3.95, 2.54], [0.19, 5.39, 8.5], [8.96, 5.47, 6.74], [5.54, 4.38, 8.73], [4.01, 8.91, 2.08], [10.59, 2.38, 6.59], [0.38, 1.64, 3.93], [6.55, 9.47, 2.87], [4.29, 7.86, 7.59], [10.37, 5.78, 0.6], [9.22, 9.56, 2.15], [2.39, 6.2, 6.35], [9.13, 3.4, 8.54], [2.44, 9.83, 7.84], [3.78, 0.3, 3.35], [5.06, 4.11, 0.75], [6.33, 9.31, 8.39], [10.01, 7.26, 5.21], [3.05, 3.03, 3.83], [9.94, 9.81, 8.24], [0.32, 9.69, 4.81], [5.93, 9.07, 5.82], [3.82, 5.32, 3.13], [10.66, 10.44, 10.72], [8.53, 9.36, 4.61], [9.05, 6.83, 2.85], [7.13, 6.43, 4.98], [10.15, 1.98, 1.0], [2.58, 5.77, 1.04], [5.18, 1.74, 1.88], [9.27, 7.31, 9.64], [0.09, 4.8, 4.97], [5.06, 5.54, 6.24], [5.58, 2.07, 10.0], [8.08, 0.15, 9.92], [8.29, 3.39, 5.1], [6.38, 6.57, 1.41], [4.59, 7.44, 4.08], [8.07, 0.81, 2.92], [8.94, 4.3, 2.77], [4.06, 2.74, 7.78], [7.74, 5.2, 10.53], [3.02, 9.37, 5.02], [5.96, 3.64, 3.77], [4.6, 0.26, 7.9], [1.48, 7.84, 10.01], [6.62, 2.15, 7.53], [1.68, 0.07, 1.94], [7.45, 2.62, 1.09], [7.69, 8.57, 0.3], [6.8, 6.56, 8.62], [2.88, 2.14, 0.85], [0.68, 8.09, 7.16], [4.81, 7.59, 10.3], [2.37, 1.27, 5.66], [0.85, 3.65, 10.42], [1.4, 7.63, 3.12], [1.89, 3.7, 7.01], [5.64, 0.65, 5.08], [2.68, 10.4, 10.25], [3.04, 5.44, 9.19], [1.27, 1.44, 8.84]], "Sc": [[5.83, 8.54, 1.08], [0.33, 6.12, 6.53], [10.35, 8.26, 3.45], [7.72, 2.79, 3.19], [1.16, 1.31, 0.22], [4.72, 1.99, 3.94]], "Si": [[5.88, 2.66, 0.71], [8.05, 10.0, 3.25], [5.52, 2.77, 8.55]], "Zr": [[1.18, 3.09, 4.89], [1.68, 0.11, 3.96], [3.69, 0.21, 1.25], [8.73, 5.58, 8.7], [8.47, 6.77, 0.91]]}}, "density": {"method": "The volume that VASP's r²SCAN+rVV10 gave after the learned potential's quench.", "known_error": "It was 4% from the measured density (root mean square) in 45 oxide glasses and dense films.", "g_per_cm3": 7.18}, "thermal_conductivity": {"method": "Calculated by the harmonic theory of Allen and Feldman, in r²SCAN+rVV10 without spin, by our plane-wave PAW DFT code. That relaxed the cell's atoms again at its volume, to 0.003 eV/Å, and found its force constants by perturbation theory, at 500 eV and Γ. They were interpolated to 4×4×4 wavevectors, with the long-ranged forces of the Born charges. A mode's diffusivity sums its couplings to the others by the heat flux, and we gave that sum's delta function a Gaussian's standard deviation of 1.2 meV, which is four spacings of the lower half of the modes. The modes have Bose–Einstein statistics, and the structure is frozen at every temperature. Anharmonicity, the long free paths of sound waves, any electrons' heat and a film's interfaces are left out.", "known_error": "It usually reads low, and it failed its check on films. For about 55 bulk oxide glasses at room temperature, it gave a median 0.8 of the measured value, and 0.65 to 1.1 for eight in ten. About a quarter of those were measured as diffusivities, which we multiplied by our own heat capacities. For 19 oxide and nitride films the median was 0.8 too, but that range was 0.5 to 1.6, and it predicted the changes between one laboratory's films no better than assuming none. In–Zn and In–Ga–Zn oxides read 0.45 to 0.75, and no oxide of Hf or Zr could be checked. Other temperatures are nearly unchecked, and the cold values can be much lower still, as Si₃N₄'s was at 100 K.", "cautions": ["Some of these results are doubtful; see the notes after them."], "at_300_k_w_per_m_k": 0.81, "along_x_y_and_z_at_300_k_w_per_m_k": [0.806, 0.841, 0.783], "by_temperature_w_per_m_k": {"100 K": 0.402, "150 K": 0.555, "200 K": 0.668, "250 K": 0.751, "300 K": 0.81, "400 K": 0.885, "500 K": 0.927, "600 K": 0.953}, "notes_on_the_results": {"cautions": ["In this cell, some interpolated modes away from Γ are imaginary, and are left out."]}}, "dielectric_response": {"method": "Perturbation theory in r²SCAN+rVV10 by our DFT code, on a shifted 2×2×2 mesh, with the ions' part from the harmonic modes at Γ. One soft mode can dominate that part in a cell.", "known_error": "These weren't themselves checked against measurements. In 356 oxide cells both constants were a median 2% above those of a method in VASP, whose static constant erred by about 25% against measured oxides. That one was 1.6 to 1.8 times too high for five of nine films with much La or Zr, and only 0.4 to 0.6 of the four highest measured constants, those of Nb₂O₅, SrTa₂O₆, LaLuO₃ and a bismuth borate.", "electronic_dielectric_constant": 4.12, "static_dielectric_constant": 19.3, "mean_born_charges_e": {"Hf": 4.91, "O": -2.4, "Sc": 3.75, "Si": 3.53, "Zr": 4.97}}, "run_times": ["r²SCAN+rVV10 relaxation, perturbation theory with a field and Allen–Feldman sums in our DFT code (99 atoms): 689 s on 16 vCPUs (AMD EPYC)."]}